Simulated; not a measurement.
{"reaction": "W(SiMe3)F5 → WF5 + SiMe3", "what": "Loss of SiMe3 from pentafluoro(trimethylsilyl)tungsten as a radical, in the gas", "ligands": {"SiMe3": "trimethylsilyl"}, "about": "Each species is calculated as one uncharged molecule in vacuum, in its lowest form found, whatever its form in a real solid, liquid or vapour. Molecules are chosen to fill series, and some have never been made.", "series": ["Loss of X from WF5X as a radical, in the gas"], "method": {"program": "The DFT code, in Gaussian basis sets, with all electrons and scalar relativity (X2C).", "structures": "Shapes, conformers and spins were searched with the learned potential OrbMol-v2. The lowest few of each spin were then relaxed in PBE0-D3(BJ), which also gave the harmonic vibrations. That used x2c-TZVPPall on C and H, and the energies' basis on other atoms.", "energies": "Single points on those structures, each with a search for lower electronic states, in x2c-TZVPPall (quadruple zeta from K on) with added diffuse functions, and with no counterpoise correction. Open shells are unrestricted, and so is a singlet where that lowers it. Each species has the spin that is lowest in ωB97M-V, which is the main method. ωB97M(2) is a double hybrid. Its second-order term can fail badly for a partly filled d shell, above all in the first row.", "CCSD(T)": "On restricted Hartree–Fock orbitals, in x2c-TZVPPall, plus MP2's change on going to x2c-QZVPPall with added diffuse functions. Hf to Hg instead have cc-pwCVTZ-PP and cc-pwCVQZ-PP, with core potentials. The valence is correlated, with any shells just under it, and the rest is frozen. It isn't extrapolated to a complete basis.", "thermal_terms": "An ideal gas at 1 bar, of rigid rotors with PBE0-D3(BJ)'s unscaled harmonic vibrations. The entropy of modes under about 100 cm⁻¹ is damped by Grimme's formula. Only one conformer counts, so entropies and free energies of floppy molecules are rough. All the methods share these terms, and the spin–orbit shift.", "charges_and_bond_orders": "Intrinsic charges and spin populations come from the DFT code's own form of intrinsic atomic orbitals, and bond orders are Wiberg–Mayer indices in similar orbitals.", "spin_orbit_coupling": "Its shift is that of self-consistent two-component PBE0, in a triple-zeta basis with spin–orbit core potentials on heavy atoms. A light degenerate radical has its first-order lowering instead, and a free F, Cl or Br atom has its hydride's shift plus that lowering (an atom's from the DFT code's built-in PBE atom)."}, "check_against_measurements": "This reaction counts as unchecked, as the check had too few cases like it. On 30 measured transition metals' bond enthalpies (nearly all to F, Cl or methyl, and none of them to Zr or Hf), ωB97M-V is off by a mean of 18 kJ/mol (4.8%), and passes the marks that were set beforehand.", "check_of_the_search": "Of 139 random reactions that were searched again, with 2.5 times the effort and other random starts, 0 of 263 species and 2 of 32 saddles came out over 4 kJ/mol lower. The largest fall in a barrier was 41 kJ/mol (13%). The reaction enthalpies moved by a mean of 0.1 kJ/mol (0.04%). That leaves out 1 whose repeat hadn't ended.", "products_less_reactants": {"enthalpy_at_298_K_kJ_per_mol": {"ωB97M-V": 192.5, "PBE0-D3(BJ)": 187.8, "r²SCAN-D4": 200.7, "ωB97M(2)": 199.6, "CCSD(T)": 194.0}, "agreement": "The 5 values agree on its sign. They span 13 kJ/mol, or 7% of ωB97M-V's.", "its_parts_kJ_per_mol": {"ωB97M-V electronic energy": 205.7, "spin–orbit shift": -5.1, "PBE0-D3(BJ) zero-point energy": -9.5, "heating to 298 K": 1.5}, "PBE0-D3(BJ)_entropy_at_298_K_J_per_mol_K": 196, "ωB97M-V_Gibbs_energy_at_1_bar_kJ_per_mol": {"298 K": 134, "500 K": 93, "700 K": 54}, "D3(BJ)_dispersion's_part_of_PBE0's_value_kJ_per_mol": 18.0}, "the_broken_bond_in_PBE0-D3(BJ)": {"ligand": "SiMe3", "distances_Å": {"W–Si": 2.615}, "bond_order": 0.74, "relaxed_force_constant_N_per_m": 133, "ligand's_intrinsic_charge_e": 0.18, "ligand's_Bader_charge_e": 0.55, "electronic_energy_to_part_the_unrelaxed_fragments_kJ_per_mol": 247, "their_relaxation_afterwards_kJ_per_mol": {"the rest": -44, "the ligand": -2}}, "ceilings_on_the_rate": {"method": "A rough ceiling, as no path was searched: the equilibrium constant, times the rate at which the two products would rejoin if every collision of hard spheres 5 Å across did so, and at most kT/h. A barrier to rejoining, a change of spin or the need to line up makes the real rate lower, perhaps by powers of ten. It's the forward rate alone, in the high-pressure limit, so a small molecule at a reactor's pressure can be far slower, and a surface far faster. The rates aren't checked against measurements, and an error of 10 kJ/mol changes one 8-fold at 300 °C. The methods share their entropies, whose error can be tenfold too, and isn't in the spread.", "200 °C": {"log10_of_the_rate_per_s": {"ωB97M-V": -1.2, "PBE0-D3(BJ)": -0.7, "r²SCAN-D4": -2.1, "ωB97M(2)": -2.0, "CCSD(T)": -1.4}, "spread_across_methods_in_powers_of_ten": 1.4, "in_ωB97M-V": {"set_by": "the products' parting", "ΔH_kJ_per_mol": 190, "log10_of_the_prefactor_of_exp(−ΔH/RT)_per_s": 19.8}}, "300 °C": {"log10_of_the_rate_per_s": {"ωB97M-V": 2.5, "PBE0-D3(BJ)": 2.9, "r²SCAN-D4": 1.7, "ωB97M(2)": 1.8, "CCSD(T)": 2.3}, "spread_across_methods_in_powers_of_ten": 1.2, "in_ωB97M-V": {"set_by": "the products' parting", "ΔH_kJ_per_mol": 189, "log10_of_the_prefactor_of_exp(−ΔH/RT)_per_s": 19.7}}, "400 °C": {"log10_of_the_rate_per_s": {"ωB97M-V": 5.0, "PBE0-D3(BJ)": 5.4, "r²SCAN-D4": 4.4, "ωB97M(2)": 4.5, "CCSD(T)": 4.9}, "spread_across_methods_in_powers_of_ten": 1.0, "in_ωB97M-V": {"set_by": "the products' parting", "ΔH_kJ_per_mol": 187, "log10_of_the_prefactor_of_exp(−ΔH/RT)_per_s": 19.6}}}, "species": [{"species": "W(SiMe3)F5", "name": "pentafluoro(trimethylsilyl)tungsten", "formula": "C3H9F5SiW", "spin": "singlet", "starts_relaxed": {"by the learned potential": 24, "by DFT, until clearly higher": 1}, "in_PBE0-D3(BJ)": {"bonds_to_the_centre": [{"ligand": "SiMe3", "count": 1, "distances_Å": {"W–Si": 2.615}, "bond_order": 0.74, "relaxed_force_constant_N_per_m": 133, "ligand's_intrinsic_charge_e": 0.18}, {"ligand": "F", "count": 4, "distances_Å": {"W–F": 1.851}, "bond_order": 0.78, "relaxed_force_constant_N_per_m": 434, "ligand's_intrinsic_charge_e": -0.45}, {"ligand": "F", "count": 1, "distances_Å": {"W–F": 1.864}, "bond_order": 0.78, "relaxed_force_constant_N_per_m": 391, "ligand's_intrinsic_charge_e": -0.45}], "angles_degrees": {"F–W–F": [80, 81, 82, 99, 132, 145], "F–W–Si": [73, 81, 125]}, "centre's_charge_e": {"intrinsic": 2.07, "Bader": 2.58}, "dipole_moment_D": 3.47, "highest_filled_level_eV": -7.75, "orbital_gap_eV": 4.39, "zero_point_energy_kJ_per_mol": 324.9, "entropy_at_298_K_J_per_mol_K": 514, "strongest_harmonic_infrared_bands_[cm⁻¹,km/mol]": [[678, 182], [689, 140], [720, 98], [859, 188], [871, 167]], "atoms_Å": "W 0.000 0.000 0.000; C -2.568 -2.029 -1.471; Si -1.333 -2.248 -0.087; C -2.169 -2.521 1.555; C -0.058 -3.563 -0.449; H -2.071 -1.846 -2.424; H -3.251 -1.203 -1.267; H -3.166 -2.941 -1.564; H -1.438 -2.581 2.362; H -2.864 -1.712 1.781; H -2.731 -3.460 1.528; H -0.554 -4.537 -0.501; H 0.444 -3.382 -1.399; H 0.694 -3.615 0.341; F -0.429 1.516 -0.971; F 0.264 -0.711 -1.703; F 0.409 -0.647 1.688; F 1.845 0.136 -0.044; F -1.531 0.533 0.898"}}, {"species": "WF5", "name": "tungsten pentafluoride", "formula": "F5W", "spin": "doublet", "⟨S²⟩_in_ωB97M-V": 0.752, "starts_relaxed": {"by the learned potential": 16, "by DFT, until clearly higher": 5}, "in_PBE0-D3(BJ)": {"bonds_to_the_centre": [{"ligand": "F", "count": 2, "distances_Å": {"W–F": 1.826}, "bond_order": 0.88, "relaxed_force_constant_N_per_m": 272, "ligand's_intrinsic_charge_e": -0.42}, {"ligand": "F", "count": 2, "distances_Å": {"W–F": 1.882}, "bond_order": 0.73, "relaxed_force_constant_N_per_m": 450, "ligand's_intrinsic_charge_e": -0.5}, {"ligand": "F", "count": 1, "distances_Å": {"W–F": 1.805}, "bond_order": 0.89, "relaxed_force_constant_N_per_m": 545, "ligand's_intrinsic_charge_e": -0.4}], "angles_degrees": {"F–W–F": [90, 109, 125, 126, 179]}, "centre's_charge_e": {"intrinsic": 2.25, "Bader": 3.08}, "centre's_intrinsic_spin_population": 0.84, "dipole_moment_D": 0.73, "highest_filled_level_eV": -6.92, "orbital_gap_eV": 3.11, "zero_point_energy_kJ_per_mol": 27.9, "entropy_at_298_K_J_per_mol_K": 373, "strongest_harmonic_infrared_bands_[cm⁻¹,km/mol]": [[194, 22], [647, 177], [663, 285], [748, 157], [760, 21]], "atoms_Å": "W 0.000 0.000 0.000; F -0.777 -0.632 -1.526; F -0.736 -1.440 0.963; F 1.660 -0.736 0.181; F 0.746 1.425 -0.978; F -0.762 1.170 1.144"}}, {"species": "SiMe3", "name": "trimethylsilyl radical", "formula": "C3H9Si", "smiles": "C[Si](C)C", "spin": "doublet", "⟨S²⟩_in_ωB97M-V": 0.751}], "run_times": ["search over shapes, conformers and spins, with the learned potential OrbMol-v2, 3 runs (6 to 19 atoms): 19 to 173 s each on 4 vCPUs (AMD EPYC).", "PBE0-D3(BJ) relaxations and vibrations, in the DFT code (19 atoms): 694 s on 8 vCPUs (Intel Xeon).", "single points in four functionals, with PBE0's charges and bond orders, in the DFT code, 2 runs (19 atoms): 398 to 536 s each on 8 vCPUs (AMD EPYC).", "PBE0-D3(BJ) relaxation along soft imaginary modes, and vibrations, in the DFT code (19 atoms): 536 s on 8 vCPUs (AMD EPYC).", "PBE0-D3(BJ) relaxations and vibrations, in the DFT code, 2 runs (6 to 13 atoms): 36 to 1,628 s each on 4 vCPUs (AMD EPYC).", "single points in four functionals, with PBE0's charges and bond orders, in the DFT code, 2 runs (6 to 13 atoms): 38 to 118 s each on 4 vCPUs (AMD EPYC).", "PBE0 single points without and with spin–orbit coupling, in the DFT code (19 atoms): 30 s on 8 vCPUs (AMD EPYC).", "CCSD(T) in a triple-zeta basis, and MP2 in a quadruple-zeta one, in the DFT code (19 atoms): 33 s on one H100.", "PBE0 single points without and with spin–orbit coupling, in the DFT code, 2 runs (6 to 13 atoms): 22 to 35 s each on 4 vCPUs (AMD EPYC).", "CCSD(T) in a triple-zeta basis, and MP2 in a quadruple-zeta one, in the DFT code, 2 runs (6 to 13 atoms): 49 to 285 s each on 16 vCPUs (AMD EPYC).", "PBE0-D3(BJ) single points of the two unrelaxed fragments, in the DFT code (6 atoms): 12 s on 8 vCPUs (AMD EPYC)."]}